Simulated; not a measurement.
{"material": "amorphous SiO₂/largely crystalline HfO₂ with an oxide layer of 75% Sc and 25% Ba", "family": "dipole layers between amorphous silica and largely crystalline hafnia", "design": {"dopant": "Ba", "codopant": "Sc", "share": 75}, "added_cations_1e14_per_cm2": {"Ba": 1.81, "Sc": 5.44}, "method": "Learned potentials made this structure. NEP89 quenched the two films, and PET-MAD relaxed them, and then, with every mass set to 25 u, melted the middle of the stack at 5000 K, held it at 3200 K for 4.5 ps, cooled it to 1400 K in 9 ps and then to 100 K, and relaxed it. r²SCAN at 500 eV (PAW, Γ point, dipole correction) then relaxed it for up to 12 steps, towards 0.12 eV/Å. Atoms tagged 0 stayed where the potentials put them, and those tagged 2 moved as one body. The undoped stacks' and crystalline oxides' values were calculated beforehand in the DFT code, with the same PAW files. A threshold shift is the vacuum step of a blank, which is the same stack with a layer of HfO₂, less this stack's.", "check_against_measurements": "This method missed its check: for six elements, differences between mean shifts were 0.32 V off, where 0.25 was allowed and predicting no change gives 0.44. That supports a large change's direction, and not its size. The other quantities are unchecked. No measured shift was compared for Ba. Measured with Sc alone, in other stacks: −0.05 V for a whole film of its oxide, with fixed charge taken out (Adachi et al., ECS Transactions 11(4), 157, 2007).", "limits": "There is no silicon channel, gate metal or fixed charge, and the layer was put at the interface by hand. The potentials have no explicit long-range electrostatics. PET-MAD's energies favour large dipoles more than r²SCAN's do, so it probably exaggerates differences between layers. The slab's free faces can set its gap. The melt's height is fixed by an assumed volume for each oxide, which the added thickness mostly repeats.", "note": "This is one small glass. Its step scatters from glass to glass by 0.6 to 1.2 V, depending on the layer, so only the mean of many is a prediction. A state's shares are as the DFT code divides it among the atoms, and another division would give other shares.", "zero_of_the_shifts": "The blank only adds HfO₂ to HfO₂, which should shift nothing, yet its vacuum step lies 0.26 ± 0.05 V from that of the stack with no layer, for an unknown cause. So the zero of these shifts is unsure by about that much, and those from the blank were mostly more negative than the measured ones.", "threshold_shift_of_all_cells_V": {"mean": -0.555, "standard_error": 0.081, "cells": 128, "mean_from_the_stack_with_no_layer": -0.291}, "r2SCAN": {"vacuum_step_hafnia_less_silica_eV": -1.857, "slab_gap_eV": 3.207, "highest_filled_state_shares": {"Si": 0.04, "O": 0.94, "Hf": 0.0, "Sc": 0.0, "Ba": 0.02}, "lowest_empty_state_shares": {"Si": 0.0, "O": 0.4, "Hf": 0.59, "Sc": 0.01, "Ba": 0.0}, "threshold_shift_V": 0.331, "largest_force_left_eV_per_angstrom": 0.106, "dopants": {"Ba": {"effective_coordination_number": 5.67, "oxygen_bond_angstrom": 2.72, "share_of_its_oxygens_on_Si": 0.77, "share_of_its_oxygens_on_Hf": 0.38}, "Sc": {"effective_coordination_number": 5.05, "oxygen_bond_angstrom": 2.066, "share_of_its_oxygens_on_Si": 0.41, "share_of_its_oxygens_on_Hf": 0.63}}, "Si_O_Si_bridges": 40, "oxygens_on_one_Si": 16, "O_O_bonds": 0}, "structure_from_the_learned_potentials": {"cell_angstrom": [10.5, 10.5, 29.0], "elements": "Si Si O O Si O Si O Si Si O O O O O O Si O O Si O O Si O O O O O Si O O O O Si O O Si Si O O Si O Si Si O O Si Si O O O O O O Si O O O O O O O Si O O Si O Si Si O O Si O O O Hf Hf O Hf Hf O Hf Hf O O O O O O Hf O O O O O O O O O Hf Hf O O O Hf Hf O O O Hf O O O O Hf O Hf O O Hf Hf O Hf Hf Hf Hf O O O O O Hf O Hf O O O O O Hf O O O Hf Sc Sc Sc O O O Ba Sc Sc O O Ba O Sc O O O O O", "tags": "1010111100011110001000011011000000011001111000111010100111000110000100011122122211121221221112212221211211121222212111221211212111222211212111221111111111111111111", "positions_angstrom": [[10.171, 1.792, 12.125], [3.743, 7.962, 6.196], [7.505, 7.745, 11.677], [6.683, 7.696, 8.091], [7.8, 9.262, 11.268], [1.15, 7.771, 9.588], [4.974, 8.054, 14.529], [2.726, 5.648, 9.267], [7.82, 4.75, 7.249], [2.595, 2.684, 7.526], [5.491, 1.182, 6.363], [2.604, 1.602, 14.974], [6.589, 5.702, 13.07], [4.103, 9.349, 14.906], [5.003, 7.75, 12.881], [7.615, 5.301, 8.768], [2.109, 6.927, 8.506], [10.08, 1.79, 8.362], [5.823, 6.521, 10.492], [6.416, 6.373, 8.976], [4.412, 10.348, 8.325], [3.906, 3.559, 7.845], [4.159, 0.345, 6.788], [9.542, 5.358, 16.292], [4.502, 6.774, 15.47], [9.396, 4.462, 7.086], [6.238, 3.042, 11.873], [4.578, 1.238, 10.751], [6.806, 7.455, 6.48], [1.114, 6.364, 7.374], [6.284, 1.548, 8.859], [2.072, 2.208, 8.962], [2.573, 7.153, 5.344], [4.028, 4.717, 8.966], [5.128, 5.672, 8.313], [0.398, 2.042, 10.744], [10.426, 8.867, 9.349], [6.64, 1.864, 7.294], [7.368, 5.939, 6.224], [7.988, 3.55, 14.005], [3.632, 2.795, 14.508], [3.842, 2.763, 12.866], [0.062, 6.421, 15.531], [9.496, 8.738, 6.552], [3.752, 9.564, 5.896], [1.523, 3.654, 6.852], [7.352, 2.519, 12.915], [0.754, 1.383, 9.363], [4.297, 3.906, 10.377], [0.493, 5.216, 5.156], [1.23, 9.877, 15.112], [6.892, 3.44, 7.016], [8.582, 2.001, 11.958], [9.544, 8.254, 8.113], [1.056, 6.641, 5.782], [9.315, 9.108, 10.523], [0.798, 10.251, 9.291], [0.209, 0.405, 12.743], [3.296, 7.754, 7.761], [2.926, 1.389, 6.635], [8.011, 1.134, 6.896], [8.165, 9.865, 12.718], [4.703, 2.749, 11.465], [10.473, 7.84, 5.599], [5.292, 7.533, 5.864], [9.605, 1.288, 6.868], [10.063, 10.273, 6.486], [5.422, 0.422, 9.609], [0.107, 3.94, 6.148], [7.954, 8.522, 6.009], [10.096, 2.412, 5.76], [6.186, 6.851, 12.085], [10.259, 2.628, 15.826], [6.089, 2.946, 19.88], [1.928, 4.038, 22.027], [8.647, 0.537, 23.409], [7.494, 10.234, 14.582], [4.646, 7.543, 21.833], [3.401, 0.539, 23.418], [6.062, 2.289, 22.308], [8.38, 9.19, 20.034], [1.623, 2.332, 18.557], [5.765, 2.303, 17.148], [9.898, 4.041, 21.822], [3.459, 6.607, 18.674], [9.897, 0.54, 21.826], [4.697, 2.293, 23.785], [5.751, 9.478, 20.23], [4.646, 0.543, 21.83], [0.814, 5.789, 22.308], [10.275, 7.553, 18.139], [6.546, 8.475, 14.9], [3.333, 2.432, 19.903], [9.896, 7.54, 21.823], [1.927, 7.541, 22.028], [0.588, 9.126, 20.16], [9.945, 2.292, 23.782], [7.505, 9.29, 23.832], [7.504, 5.785, 23.837], [7.044, 9.855, 18.534], [6.062, 9.289, 22.31], [9.886, 7.867, 15.35], [8.295, 1.446, 19.189], [2.254, 2.29, 23.844], [9.308, 7.401, 19.863], [9.866, 0.273, 19.68], [1.361, 6.262, 16.547], [2.255, 9.29, 23.843], [3.32, 9.034, 19.73], [3.399, 7.54, 23.42], [7.176, 0.539, 22.017], [4.647, 4.047, 21.833], [1.926, 0.54, 22.03], [4.764, 4.098, 17.662], [0.814, 2.289, 22.312], [5.463, 0.712, 18.426], [8.982, 1.606, 17.023], [1.9, 8.943, 17.364], [9.946, 9.286, 23.783], [8.65, 7.536, 23.409], [0.116, 5.221, 18.141], [7.503, 2.287, 23.831], [4.02, 0.428, 19.729], [4.968, 7.604, 19.593], [0.813, 9.289, 22.311], [1.819, 7.869, 18.961], [7.177, 4.039, 22.018], [2.97, 0.911, 17.946], [0.307, 0.872, 17.857], [0.724, 6.188, 19.98], [7.173, 7.537, 22.025], [3.399, 4.039, 23.419], [9.945, 5.787, 23.78], [8.65, 4.037, 23.407], [5.681, 5.788, 20.186], [4.996, 2.468, 15.378], [4.696, 5.79, 23.794], [7.061, 0.695, 16.56], [2.253, 5.79, 23.839], [4.528, 4.101, 19.667], [0.683, 1.853, 20.225], [8.932, 9.951, 17.78], [4.698, 9.292, 23.789], [6.059, 5.787, 22.316], [2.892, 10.273, 16.081], [8.091, 3.58, 19.351], [0.633, 1.207, 14.577], [6.561, 9.931, 10.361], [9.299, 0.271, 15.347], [6.283, 8.07, 18.157], [6.876, 5.6, 15.473], [10.49, 9.268, 16.631], [9.846, 4.02, 14.462], [7.524, 3.216, 17.334], [0.274, 2.838, 13.211], [0.406, 8.433, 12.932], [6.705, 1.286, 13.744], [3.288, 5.45, 16.546], [0.267, 5.818, 14.059], [8.677, 5.583, 19.281], [3.108, 4.21, 15.076], [9.957, 3.368, 18.424], [1.958, 4.258, 18.104]]}, "structure_after_r2SCAN": {"cell_angstrom": [10.5, 10.5, 29.0], "elements": "Si Si O O Si O Si O Si Si O O O O O O Si O O Si O O Si O O O O O Si O O O O Si O O Si Si O O Si O Si Si O O Si Si O O O O O O Si O O O O O O O Si O O Si O Si Si O O Si O O O Hf Hf O Hf Hf O Hf Hf O O O O O O Hf O O O O O O O O O Hf Hf O O O Hf Hf O O O Hf O O O O Hf O Hf O O Hf Hf O Hf Hf Hf Hf O O O O O Hf O Hf O O O O O Hf O O O Hf Sc Sc Sc O O O Ba Sc Sc O O Ba O Sc O O O O O", "tags": "1010111100011110001000011011000000011001111000111010100111000110000100011122122211121221221112212221211211121222212111221211212111222211212111221111111111111111111", "positions_angstrom": [[10.112, 1.748, 12.025], [3.743, 7.962, 6.196], [7.672, 7.702, 11.444], [6.683, 7.696, 8.091], [7.82, 9.272, 11.15], [1.15, 7.777, 9.579], [5.073, 8.063, 14.41], [2.726, 5.652, 9.269], [7.82, 4.75, 7.249], [2.595, 2.684, 7.526], [5.491, 1.182, 6.363], [2.609, 1.561, 14.856], [6.864, 5.788, 13.062], [4.182, 9.355, 14.733], [5.211, 7.784, 12.779], [7.615, 5.301, 8.768], [2.109, 6.927, 8.506], [10.08, 1.79, 8.362], [5.855, 6.476, 10.5], [6.416, 6.373, 8.976], [4.412, 10.348, 8.325], [3.906, 3.559, 7.845], [4.159, 0.345, 6.788], [9.578, 5.342, 16.113], [4.542, 6.773, 15.286], [9.396, 4.462, 7.086], [6.235, 3.111, 11.816], [4.597, 1.226, 10.736], [6.806, 7.455, 6.48], [1.114, 6.364, 7.374], [6.284, 1.548, 8.859], [2.072, 2.208, 8.962], [2.573, 7.153, 5.344], [4.028, 4.717, 8.966], [5.128, 5.672, 8.313], [0.386, 2.015, 10.686], [10.46, 8.895, 9.3], [6.64, 1.864, 7.294], [7.368, 5.939, 6.224], [7.994, 3.469, 13.964], [3.63, 2.763, 14.418], [3.848, 2.73, 12.796], [0.094, 6.407, 15.358], [9.496, 8.738, 6.552], [3.752, 9.564, 5.896], [1.523, 3.654, 6.852], [7.325, 2.507, 12.838], [0.772, 1.36, 9.32], [4.28, 3.901, 10.359], [0.493, 5.216, 5.156], [1.23, 9.843, 14.931], [6.892, 3.44, 7.016], [8.531, 1.972, 11.858], [9.544, 8.254, 8.113], [1.056, 6.641, 5.782], [9.347, 9.269, 10.435], [0.875, 10.24, 9.184], [0.135, 0.358, 12.629], [3.296, 7.754, 7.761], [2.926, 1.389, 6.635], [8.011, 1.134, 6.896], [8.107, 9.811, 12.636], [4.714, 2.742, 11.416], [10.473, 7.84, 5.599], [5.292, 7.533, 5.864], [9.605, 1.288, 6.868], [10.063, 10.273, 6.486], [5.417, 0.412, 9.584], [0.107, 3.94, 6.148], [7.954, 8.522, 6.009], [10.096, 2.412, 5.76], [6.373, 6.851, 12.023], [10.352, 2.647, 15.684], [5.995, 3.082, 19.357], [1.879, 4.021, 21.75], [8.598, 0.52, 23.132], [7.467, 10.261, 14.478], [4.597, 7.526, 21.557], [3.352, 0.522, 23.142], [6.013, 2.272, 22.032], [8.33, 9.188, 19.794], [1.587, 2.312, 18.31], [5.796, 2.384, 17.082], [9.849, 4.024, 21.546], [3.443, 6.498, 18.551], [9.848, 0.523, 21.55], [4.648, 2.276, 23.508], [5.726, 9.459, 19.974], [4.598, 0.526, 21.554], [0.765, 5.772, 22.032], [10.276, 7.541, 17.908], [6.61, 8.479, 14.888], [3.325, 2.443, 19.616], [9.847, 7.523, 21.547], [1.878, 7.524, 21.752], [0.551, 9.111, 19.899], [9.896, 2.275, 23.506], [7.456, 9.273, 23.556], [7.455, 5.768, 23.561], [7.0, 9.852, 18.28], [6.013, 9.272, 22.034], [9.891, 7.838, 15.181], [8.272, 1.48, 18.967], [2.205, 2.272, 23.567], [9.271, 7.414, 19.591], [9.813, 0.262, 19.426], [1.379, 6.241, 16.385], [2.206, 9.273, 23.566], [3.307, 8.994, 19.49], [3.35, 7.522, 23.144], [7.127, 0.522, 21.74], [4.598, 4.03, 21.556], [1.878, 0.522, 21.754], [4.755, 4.244, 17.363], [0.765, 2.272, 22.036], [5.427, 0.712, 18.228], [8.986, 1.649, 16.806], [1.917, 8.882, 17.149], [9.897, 9.268, 23.506], [8.602, 7.519, 23.133], [0.143, 5.195, 17.947], [7.454, 2.27, 23.555], [3.956, 0.422, 19.47], [4.958, 7.593, 19.354], [0.764, 9.272, 22.035], [1.813, 7.835, 18.753], [7.128, 4.022, 21.742], [2.897, 0.837, 17.747], [0.27, 0.84, 17.627], [0.695, 6.17, 19.764], [7.124, 7.52, 21.748], [3.35, 4.022, 23.143], [9.896, 5.77, 23.503], [8.601, 4.02, 23.131], [5.66, 5.784, 19.938], [4.969, 2.47, 15.32], [4.647, 5.773, 23.518], [7.047, 0.752, 16.41], [2.204, 5.773, 23.563], [4.336, 4.24, 19.327], [0.666, 1.826, 19.971], [8.899, 9.931, 17.563], [4.649, 9.275, 23.512], [6.01, 5.77, 22.039], [2.902, 10.228, 15.882], [8.047, 3.616, 19.119], [0.644, 1.184, 14.419], [6.547, 9.9, 10.292], [9.29, 0.314, 15.163], [6.262, 8.05, 17.908], [6.947, 5.652, 15.505], [10.491, 9.257, 16.447], [9.857, 4.015, 14.308], [7.575, 3.281, 17.099], [0.246, 2.8, 13.083], [0.275, 8.36, 12.754], [6.627, 1.262, 13.602], [3.316, 5.462, 16.304], [0.311, 5.8, 13.893], [8.656, 5.59, 19.02], [3.037, 4.179, 14.907], [9.976, 3.362, 18.221], [2.017, 4.255, 17.984]]}, "run_times": ["melt and quench of 2 cells with the learned potential PET-MAD, 64 runs (163 atoms): 2,089 to 5,390 s each on 4 vCPUs (AMD EPYC, Intel Xeon).", "r²SCAN relaxation, 128 runs (163 atoms): 116 to 1,160 s each on 16 vCPUs (AMD EPYC, Intel Xeon).", "HSE06 single point, 4 runs (163 atoms): 442 to 1,558 s each on 16 vCPUs (AMD EPYC, Intel Xeon)."]}